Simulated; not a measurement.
{"formula": "Mg2Pd2Au", "space_group": "Cmc2_1", "property": "electric field gradients and quadrupole couplings", "method": {"name": "r²SCAN", "program": "our DFT code", "known_error": "These runs use's own PAW data, which differ from the ground state's."}, "notes": ["The gradients are for atoms at rest. Vzz is the tensor's principal value of largest size. A coupling is the size of eQVzz/h, for the isotope's tabulated quadrupole moment Q (Stone, IAEA, INDC(NDS)-0833, 2021). A site's number counts its element's sites in the structure's order.", "Spin–orbit coupling is left out, which can move the gradients at and beside Au. In our tests it moved some heavy elements' by next to nothing, and Bi's in Bi₂Se₃ by over half."], "caution": "Some of these results are doubtful; see the notes after them.", "structure": {"cell": {"a": 4.269, "b": 13.875, "c": 5.501}, "sites": [["Mg", "4a", 0, 0.0832, 0], ["Mg", "4a", 0, 0.2968, 0.2034], ["Pd", "4a", 0, 0.3137, 0.6907], ["Pd", "4a", 0, 0.4895, 0.266], ["Au", "4a", 0, 0.1144, 0.491]], "relaxed_in": "r²SCAN", "starting_structure": "a calculated one from the Alexandria database"}, "values": {"sites": {"Mg1": {"Vzz_1e21_V_per_m2": 0.95, "asymmetry": 0.16, "isotope": "25Mg", "quadrupole_coupling_size_MHz": 4.57, "highest_NQR_line_MHz": 1.37}, "Mg2": {"Vzz_1e21_V_per_m2": 0.57, "asymmetry": 0.15, "isotope": "25Mg", "quadrupole_coupling_size_MHz": 2.74, "highest_NQR_line_MHz": 0.817}, "Pd1": {"Vzz_1e21_V_per_m2": -5.61, "asymmetry": 0.26, "isotope": "105Pd", "quadrupole_coupling_size_MHz": 89.6, "highest_NQR_line_MHz": 26.5}, "Pd2": {"Vzz_1e21_V_per_m2": -5.23, "asymmetry": 0.66, "isotope": "105Pd", "quadrupole_coupling_size_MHz": 83.5, "highest_NQR_line_MHz": 23.4}, "Au": {"Vzz_1e21_V_per_m2": 8.41, "asymmetry": 0.19, "Vzz_axis": "towards a neighbouring Mg", "isotope": "197Au", "quadrupole_coupling_size_MHz": 111, "highest_NQR_line_MHz": 56.0}}}, "ground_state": {"method": "r²SCAN", "program": "our DFT code", "energy_above_hull_meV_per_atom": 58, "magnetic_order": "none"}, "notes_on_the_results": {"notes": ["By Löwdin's projections in our DFT code, Au's d orbitals hold 9.79 electrons, and dxy + dx²−y² − (dxz + dyz)/2 − dz² is 0.00, with z along the axis of Vzz. These counts move charge from anions to cations, so they compare only between sites with like neighbours, and to about 0.03 electron. A positive imbalance makes Vzz more positive, but uneven p orbitals, which aren't counted, often outweigh it.", "The gradient at Pd1 and Pd2 is what is left of large parts that cancel. In our repeats of gradients over 0.3 × 10²¹ V/m² that passed our other checks, our DFT code's and VASP's sizes differed by over a quarter at 3 of 36 sites of Pd.", "The gradient at Au is less sure than the known error says. Those of linear gold(I) were 11 to 38% too small, and those of square-planar gold(III) up to 1.9 mm/s off, most of all where the measured one is near zero.", "At Mg1, Mg2, Pd1 and Pd2, a coarser mesh of k-points may change the gradient by up to a quarter, or by 0.04 × 10²¹ V/m² where it is small."]}, "run_times": {"this_property": ["Our DFT code, r²SCAN single point with electric field gradients (10 atoms, 2,700 k-points): 67 s on 16 vCPUs (Intel Xeon).", "Our DFT code, r²SCAN single point with electric field gradients on a coarser k-mesh as a check (10 atoms, 1,200 k-points): 75 s on 4 vCPUs (Intel Xeon).", "Our DFT code, r²SCAN single point (10 atoms, 576 k-points): 54 s on 4 vCPUs (Intel Xeon).", "Together these used 26 vCPU-minutes."]}}